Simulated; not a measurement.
{"formula": "HfZr3C3N", "space_group": "R3m", "property": "plasma frequency and Fermi velocity", "method": {"name": "r²SCAN", "program": "The DFT code and BoltzTraP2 26.3.1", "known_error": "In our tests on 28 metals, its plasma frequencies missed the measured ones by 13% in the median and were mostly too high, most of all in the magnets Fe and FeSn, at 1.7 and 2.6 times the measured."}, "notes": ["BoltzTraP2 interpolated the bands from 515 irreducible k-points. The sums over the Fermi surface are at 300 K, without spin–orbit coupling. The plasma frequency is Drude's, unscreened. All electrons are taken to have one mean free path λ, which isn't calculated. Correlations that make electrons heavier are left out."], "values": {"plasma_frequency_eV": 4.5, "rms_fermi_velocity_1e5_m_per_s": 8.32, "resistivity_times_mean_free_path_1e-16_ohm_m2": 21.1, "lowest_plasma_frequency_eV": 3.44, "highest_plasma_frequency_eV": 4.94, "resistivity_times_mean_free_path_along_best_axis_1e-16_ohm_m2": 17.6, "resistivity_times_mean_free_path_along_worst_axis_1e-16_ohm_m2": 34.9}, "structure": {"cell": {"a": 3.302, "c": 32.278}, "sites": [["Hf", "3a", 0, 0, 0], ["Zr", "3a", 0, 0, 0.2509], ["Zr", "3a", 0, 0, 0.4986], ["Zr", "3a", 0, 0, 0.7487], ["C", "3a", 0, 0, 0.1262], ["C", "3a", 0, 0, 0.3735], ["C", "3a", 0, 0, 0.6236], ["N", "3a", 0, 0, 0.8749]], "relaxed_in": "r²SCAN", "starting_structure": "a calculated one, made by putting other elements into a structure from the Materials Project or the Crystallography Open Database and relaxing it with the learned potential PET-OMat"}, "ground_state": {"method": "r²SCAN", "program": "dft", "energy_above_hull_meV_per_atom": 6, "magnetic_order": "none"}, "notes_on_the_results": {"notes": ["The plasma frequency is 4.94 eV in the ab plane and 3.44 along c, with a root mean square of 4.50. On their own k-mesh, these sums have 0.14 states per eV and atom at the Fermi level.", "The resistivity times λ is 17.6 × 10⁻¹⁶ Ω m² in the ab plane and 34.9 along c, with a harmonic mean of 21.1."]}, "run_times": {"this_property": ["r²SCAN single point with band energies, 2 runs (8 atoms, 432 k-points): 20 s (bands at 88 k-points) and 30 s (bands at 198 k-points) on 4 vCPUs.", "r²SCAN single point with band energies, 3 runs (8 atoms, 432 k-points): from 14 s (bands at 320 k-points) to 18 s (bands at 515 k-points) on 16 vCPUs (AMD EPYC), summing to 47 s.", "BoltzTraP2, band interpolation and Boltzmann transport, 3 runs (8 atoms, 4 bands): from 8 s (88 irreducible k-points) to 8 s (515 irreducible k-points) on 4 vCPUs (AMD EPYC), summing to 24 s.", "Together these used 17 vCPU-minutes."]}}